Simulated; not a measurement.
{"formula": "Lu2Ru2O7", "space_group": "Fd-3m", "property": "refractive index and optical absorption", "method": {"name": "r²SCAN by independent particles, moved to HSE06's gap, without excitons, local fields, phonons or spin–orbit coupling", "program": "dft", "known_error": "We have no test on magnets, and in our tests on 54 other crystals with direct gaps over 1.2 eV, it missed the refractive index measured below the gap by 3% on average."}, "notes": ["r²SCAN puts lutetium's filled 4f level too high, so it may form the valence top here or mix into it, where a real crystal's doesn't.", "The onsets share the error of HSE06's gap. In our one test on a magnet of a 4d or 5d metal HSE06's gap was about 2 eV wider than the measured one, and in 44 magnetic insulators of 3d metals it missed by 0.7 eV on average.", "The remaining notes are on the crystal's structure and ground state.", "r²SCAN can choose the wrong magnetic order, or give one to a crystal that really has none."], "caution": "Some of these results are doubtful; see the notes after them.", "values": {"refractive_index_at_long_wavelengths": 2.58, "electronic_permittivity": 6.67, "refractive_index_at_589_nm": 2.89, "abbe_number": null, "onset_of_direct_absorption_at_1_per_μm_eV": 1.86, "onset_above_band_gap_eV": 0.3, "onset_of_direct_absorption_at_10_per_μm_eV": 2.06, "direct_absorption_at_589_nm_per_μm": 9.2, "efficiency_of_an_ideal_solar_cell_0.5_μm_thick_by_direct_absorption_percent": 21.2}, "structure": {"origin_choice": 2, "cell": {"a": 10.051}, "sites": [["Lu", "16c", 0, 0, 0], ["Ru", "16d", 0.5, 0.5, 0.5], ["O", "8a", 0.125, 0.125, 0.125], ["O", "48f", 0.4111, 0.125, 0.125]], "relaxed_in": "r²SCAN", "starting_structure": "a calculated one from the Materials Project"}, "ground_state": {"method": "r²SCAN", "program": "dft", "energy_above_hull_meV_per_atom": 0, "magnetic_order": "antiferromagnetic", "kind_of_order_is_decided_in_this_method": false}, "notes_on_the_results": {"notes": ["Every transition is moved up by 1.44 eV, which makes the least direct gap 1.77 eV, as in HSE06. The band gap in HSE06 is 1.56 eV, and without phonons nothing is absorbed between the two.", "The transition across r²SCAN's least direct gap is forbidden or nearly so: its Kane energy 2|p|²/m is under 0.01 eV. The first transition at that point whose mean Kane energy is 1 eV or more lies 2.84 eV higher.", "Some polarisation reaches 1 per μm at 1.84 eV, and at 2.12 eV all of them do, a spread of 0.28 eV.", "Up to 9 eV, the mean ε₂, smoothed, has 6 peaks, of which the lowest in energy and the most prominent are 2.5 at 2.2 eV, 4.5 at 3.5 eV, 6.1 at 4.8 eV and 5.5 at 7.3 eV.", "Light of 589 nm lies above the direct gap, so the index there is the real part of a complex one, which we haven't tested and which can change fast with the wavelength. The mean index doesn't rise from 656 nm to 486, where it is 2.99 and 2.75, so it has no Abbe number.", "Sunlight (AM1.5G) offers 26.8 mA/cm² above the band gap of 1.56 eV, of which a film 500 nm thick on a mirror, with no reflection at its front, absorbs 18.3. With only the radiative loss of a perfect absorber with that gap, a film's efficiency would be 21.2%. That is as uncertain as the absorption near the edge.", "The shift exceeds the gap that it corrects, so the strength of the absorption near the edge is uncertain. Where that absorption is strong, the index is uncertain too, even at long wavelengths. In a magnet one shift for all transitions is crude, and those within an ion's own shell, which colour many such crystals, are missing. Its magnetic order, with its orbitals, has less symmetry than the given structure, and so adds to any difference between polarisations. Domains, or warmth, would average that part out.", "The order of its spins splits polarisations that the given structure makes alike, so the spread of the onsets is unsure, and the birefringence may owe something to that order.", "HSE06 can hold up moments and open a false gap in a compound of a 4d or 5d metal that is really a metal, as many ruthenates and molybdates are.", "The remaining notes are on the crystal's structure and ground state.", "The magnetic order is undecided, since the states that were compared may fill their orbitals differently.", "In its magnetic order, a distortion shifts atoms by up to 0.02 Å, which is averaged out in the structure that is given.", "Without a U, the gap in r²SCAN of a compound with moments on an open d shell can be several times too narrow.", "The ground state leaves out spin–orbit coupling, which is strong on Ru, and can change or remove the moments, and with them the order and any gap."]}, "run_times": {"this_property": ["HSE06 single point with band energies (44 atoms, 18 k-points, bands at 1 k-point, spin-polarised): 8.4 min on 32 vCPUs (Intel Xeon).", "r²SCAN single point with independent-particle optics, 2 runs (44 atoms, 72 k-points, spin-polarised): 2.5 min (1 k-point for the optics, 130 empty bands) and 69 min (196 empty bands) on 16 vCPUs (AMD EPYC).", "Together these used 24 vCPU-hours."]}}